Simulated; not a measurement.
{"formula": "Na2Sr2Zn", "space_group": "I4/mmm", "property": "plasma frequency and Fermi velocity", "method": {"name": "r²SCAN", "program": "The DFT code and BoltzTraP2 26.3.1", "known_error": "In our tests on 28 metals, its plasma frequencies missed the measured ones by 13% in the median and were mostly too high, most of all in the magnets Fe and FeSn, at 1.7 and 2.6 times the measured."}, "notes": ["BoltzTraP2 interpolated the bands from 273 irreducible k-points. The sums over the Fermi surface are at 300 K, without spin–orbit coupling. The plasma frequency is Drude's, unscreened. All electrons are taken to have one mean free path λ, which isn't calculated. Correlations that make electrons heavier are left out."], "structure": {"cell": {"a": 3.954, "c": 23.953}, "sites": [["Na", "4e", 0, 0, 0.1998], ["Sr", "4e", 0, 0, 0.4226], ["Zn", "2a", 0, 0, 0]], "relaxed_in": "r²SCAN", "starting_structure": "a calculated one from the Alexandria database"}, "values": {"plasma_frequency_eV": 3.24, "rms_fermi_velocity_1e5_m_per_s": 5.87, "resistivity_times_mean_free_path_1e-16_ohm_m2": 29.6, "lowest_plasma_frequency_eV": 3.0, "highest_plasma_frequency_eV": 3.69, "resistivity_times_mean_free_path_along_best_axis_1e-16_ohm_m2": 23.8, "resistivity_times_mean_free_path_along_worst_axis_1e-16_ohm_m2": 33.7}, "ground_state": {"method": "r²SCAN", "program": "dft", "energy_above_hull_meV_per_atom": 5, "magnetic_order": "none"}, "notes_on_the_results": {"notes": ["The plasma frequency is 3.00 eV in the ab plane and 3.69 along c, with a root mean square of 3.24. On their own k-mesh, these sums have 0.44 states per eV and atom at the Fermi level.", "The resistivity times λ is 33.7 × 10⁻¹⁶ Ω m² in the ab plane and 23.8 along c, with a harmonic mean of 29.6."]}, "run_times": {"this_property": ["r²SCAN single point with band energies, 2 runs (5 atoms, 256 k-points): 14 s (bands at 51 k-points) and 21 s (bands at 119 k-points) on 4 vCPUs (Intel Xeon).", "r²SCAN single point with band energies, 3 runs (5 atoms, 256 k-points): from 10 s to 15 s (both of those: bands at 320 k-points) on 16 vCPUs (Intel Xeon), summing to 36 s.", "BoltzTraP2, band interpolation and Boltzmann transport, 3 runs (5 atoms, 4 bands): from 5 s (51 irreducible k-points) to 6 s (273 irreducible k-points) on 4 vCPUs (AMD EPYC), summing to 17 s.", "Together these used 13 vCPU-minutes."]}}